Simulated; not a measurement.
{"formula": "Ti3Pt4Bi2Sb2", "space_group": "I-42m", "property": "band gap", "method": {"name": "HSE06, without phonons or spin–orbit coupling, but for the values that name the coupling", "program": "dft", "known_error": "In our tests on nine compounds of Pd, Pt or Ir without moments, none an oxide, fluoride or chloride, HSE06 missed the measured gap by 0.3 eV on average, either way."}, "notes": ["The change that spin–orbit coupling makes to the gap is from HSE06 made self-consistent with it.", "Coordinates of k are in the reciprocal axes of the conventional cell."], "values": {"band_gap_eV": 0.96, "gap_type": "indirect", "valence_top_at": "zone-boundary point k = (0.5, 0.5, 0.5)", "conduction_bottom_at": "zone-boundary point k = (0, 0, 1)", "least_direct_gap_eV": 1.6, "least_direct_gap_at": "zone-boundary point k = (0.5, 0.5, 0)", "band_gap_with_spin_orbit_eV": 0.91, "least_direct_gap_with_spin_orbit_eV": 1.5}, "structure": {"cell": {"a": 6.258, "c": 12.417}, "sites": [["Ti", "2a", 0, 0, 0], ["Ti", "4d", 0, 0.5, 0.25], ["Pt", "8i", 0.2304, 0.2304, 0.1356], ["Bi", "4c", 0, 0.5, 0], ["Sb", "4e", 0, 0, 0.2688]], "relaxed_in": "r²SCAN", "starting_structure": "a calculated one from the Open Quantum Materials Database"}, "ground_state": {"method": "r²SCAN", "program": "dft", "energy_above_hull_meV_per_atom": 16, "band_gap_eV": 0.7, "band_gap_with_spin_orbit_eV": 0.66, "magnetic_order": "none"}, "run_times": {"this_property": ["HSE06 single point with band energies, 2 runs (11 atoms): 23 s (16 k-points, bands at 1 k-point) and 2.6 min (75 k-points, bands at 7 k-points) on 16 vCPUs (AMD EPYC).", "HSE06+SOC single point with band energies (11 atoms, 16 k-points, bands at 1 k-point): 2.6 min on 16 vCPUs (AMD EPYC).", "Together these used 90 vCPU-minutes."]}}